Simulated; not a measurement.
{"material": "amorphous TiO₂", "defect": "interstitial Co", "method": "These results are calculated by density functional theory, in the hybrid HSE06 unless a key names another functional. The film is modelled by 6 periodic cells, with no surface, which were chosen from 8 for a low energy and a wide gap. First the learned potential PET-MAD-S 1.6 quenched them from the melt at about 50 K/ps, with springs to keep hot anions from pairing. r²SCAN then aged each by keeping whichever of over 100 local disturbances lowered it, and r²SCAN+rVV10 relaxed it to zero stress. Plain r²SCAN then relaxed its atoms once more. Each site is a random hollow of a cell. The film only relaxes about the defect, and isn't melted or annealed with it, so an impurity that was there during growth may be bonded otherwise. The search can move the defect by a bond or more, and to another place at each charge. Our plane-wave PAW DFT code relaxed each charge at fixed volume and spin, first in r²SCAN (500 eV) from distorted starts and from the neighbouring charges' structures, and then in HSE06 (450 eV) from the best of those, and at some sites also from the bond that two holes make in the cell with nothing added, at Γ. Spin–orbit coupling and zero-point motion are left out. Charged cells have Kumagai and Oba's correction, and vertical levels that of Gake et al., both in our own code, with the film's dielectric constants from perturbation theory in r²SCAN, at Γ in one to three of its cells. A carrier that is trapped away from the defect gets a point charge of its own, even in a neutral cell. Where such a neutral has one pair and no spin, the defect's point charge is shifted by the dipole of the ions' moves. With a distant carrier the correction is rough, and can be off by more than the error stated below.", "known_error": "In our tests, mostly on vacancies, H and main-group guests in oxides and nitrides, a site's thermodynamic level in HSE06 moved by 0.05 eV in VASP at the same structures (root mean square), by 0.2 in a cell four times as large, and by 0.2 with 60% more starts, which moved a mean of six sites by 0.1. Most hardly moved, and a few by 1 eV or more. Those starts moved HSE06's vertical levels by 0.4 eV, and formation energies in both HSE06 and r²SCAN by 0.2, apart from two sites in Si₃N₄. Where we compared them, HSE06's gaps of such cells lay from about 1.5 eV under measured ones (SiO₂ and AlN) to about 1 over (Nb₂O₅), so whether a level near an edge is in a real film's gap isn't settled.", "check_against_measurements": "In HSE06, eleven vertical levels in amorphous oxides were 0.9 eV from measured absorption, photoemission and detrapping energies (root mean square), which misses our bar of 0.6, though an absorption also has the attraction that these leave out. The error in a change was 1.2 eV, against 2.1 for predicting none. HSE06's thermodynamic levels in two silicate glasses failed against redox potentials in melts: under 80% of pairs were in order, and changes were worse than predicting none. A melt compensates each charge and these cells don't, and the errors follow the defect's charge, by about 1 eV for each unit.", "definitions": "A level is the Fermi level at which two relaxed charges are equal in energy, whatever barrier lies between them. A vertical level keeps the atoms of its first charge, and has no attraction between electron and hole. Each method's edges are its own highest filled and lowest empty levels of the same cell with nothing added. They can be tail states, and they and the film's own traps can lie on the miscoordinated atoms that a fast quench leaves. U is the level at which a charge gains an electron less that at which it loses one. It is given only at sites where every carrier is on or beside the defect, and the spin on the Co changes in both steps with no bond between anions made or broken, so its mean needn't be the difference of the mean levels. A carrier counts as spread if under about half of it lies in a sphere of 15 atoms' volume. So small a cell can't hold a shallow, hydrogen-like state. A state with no unpaired electron is spin-restricted. Each method has its own state of each charge, which is the lowest that it found before any correction, except that one with a spread carrier has to be 0.7 eV lower to count, and one with a carrier trapped elsewhere 0.5 eV. Charges that weren't tried can be lower, as the film itself can trap further carriers. A bond is any contact within 0.45 Å of the covalent radii's sum that no third atom bridges at over 80°. But two cations, or two anions, that have two N or O neighbours in common count as bonded only if they share a filled orbital near the gap. Formation energies have the Fermi level at the method's own valence edge, and exchange atoms with fcc Co. They leave out what the glass itself gained, where undoing the defect shows a gain. If the Co held all the change, its formal valence would be the charge. An atom's spin or share is that in its Voronoi cell. Where a state lists contacts between the film's cations, two that have an N or O neighbour in common appear only if they share a filled orbital near the gap. A real bond can be missing from that list.", "charges_tried": ["+4", "+3", "+2", "+1", "0"], "site": "2 of 6", "place_angstrom": [5.08, 5.99, 1.67], "the_host_cells_atoms_by_number_of_bonds_in_r2scan": {"O": {"2": 16, "3": 46, "4": 10}, "Ti": {"5": 8, "6": 26, "7": 2}}, "structure_before_relaxing_made_from_the_r2scan_host": {"lattice_angstrom": [[10.793, -0.065, -0.27], [-0.067, 10.968, -0.284], [-0.276, -0.288, 10.715]], "positions_angstrom": {"O1": [7.68, 6.9, 1.8], "O2": [7.91, 8.21, 5.47], "O3": [10.62, 1.47, -0.19], "O4": [2.48, 8.18, 9.56], "O5": [7.06, 0.1, 5.81], "O6": [9.34, 9.24, 10.44], "O7": [0.48, 2.34, 2.52], "O8": [8.64, 2.74, 4.87], "O9": [9.69, 10.28, 5.7], "O10": [10.11, 0.92, 4.14], "O11": [2.57, 9.88, 7.36], "O12": [8.84, 8.46, 7.78], "O13": [8.07, 4.98, 10.7], "O14": [4.33, 8.24, 6.93], "O15": [4.32, 9.82, 9.29], "O16": [4.97, 2.05, 4.67], "O17": [9.86, 8.01, 3.84], "O18": [8.25, 10.81, 8.24], "O19": [2.88, 0.3, 4.16], "O20": [3.62, 3.24, 7.32], "O21": [2.43, 6.11, 8.13], "O22": [8.29, 9.58, 2.93], "O23": [10.29, 6.23, 5.7], "O24": [3.7, 8.66, 4.06], "O25": [3.19, 6.56, 1.28], "O26": [7.42, 1.4, 3.32], "O27": [0.3, 3.58, 5.52], "O28": [8.16, 3.48, 1.76], "O29": [2.38, 2.29, 10.95], "O30": [8.43, 4.74, 6.47], "O31": [6.6, 2.62, 6.76], "O32": [1.12, 6.57, 0.01], "O33": [5.7, 4.17, 8.3], "O34": [7.05, 7.51, 9.61], "O35": [1.03, 5.68, 3.93], "O36": [1.36, 1.11, 6.26], "O37": [6.39, 9.19, 7.71], "O38": [5.96, 7.65, 3.84], "O39": [5.81, 10.2, 2.46], "O40": [5.01, 2.38, 9.98], "O41": [9.69, 2.17, 7.36], "O42": [9.18, 0.67, 1.75], "O43": [7.97, 2.4, 9.58], "O44": [7.0, 10.34, -0.1], "O45": [4.77, 6.48, 9.31], "O46": [5.75, 0.61, 8.55], "O47": [2.72, 3.16, 4.46], "O48": [0.59, 8.34, 7.14], "O49": [8.39, 5.83, 3.86], "O50": [1.73, 4.38, 1.92], "O51": [5.93, 4.85, 0.42], "O52": [4.22, 0.58, 0.74], "O53": [0.42, 10.17, 2.49], "O54": [2.4, 7.18, 5.72], "O55": [1.58, -0.3, 0.36], "O56": [0.13, 0.1, 8.54], "O57": [4.55, 3.57, 2.22], "O58": [5.46, 7.79, 1.02], "O59": [10.3, 5.99, 1.4], "O60": [1.02, 9.45, 4.84], "O61": [9.71, 6.04, 8.53], "O62": [3.93, 5.65, 4.1], "O63": [3.25, 9.34, 1.69], "O64": [4.84, 5.87, 6.65], "O65": [3.21, 4.57, 9.9], "O66": [4.19, 0.79, 6.79], "O67": [9.92, 4.03, 3.16], "O68": [1.45, 7.81, 3.03], "O69": [10.62, 3.69, 10.07], "O70": [6.11, 4.32, 4.86], "O71": [7.11, 6.44, 7.26], "O72": [6.73, 1.64, 0.95], "Ti73": [6.8, 1.71, 5.08], "Ti74": [9.37, 1.26, 8.88], "Ti75": [3.12, 1.49, 5.43], "Ti76": [2.88, 6.72, -0.52], "Ti77": [1.0, 2.9, 0.78], "Ti78": [0.69, 7.38, 4.84], "Ti79": [9.46, 4.66, 4.98], "Ti80": [4.55, 10.14, 7.52], "Ti81": [5.34, 11.38, 10.14], "Ti82": [0.75, 10.3, 6.89], "Ti83": [3.88, 4.9, 8.06], "Ti84": [4.17, 7.09, 5.09], "Ti85": [10.0, 9.93, 3.7], "Ti86": [7.85, 7.73, 3.62], "Ti87": [5.73, 7.37, 8.01], "Ti88": [4.15, 3.65, 0.41], "Ti89": [9.19, 2.19, 3.0], "Ti90": [4.51, 3.84, 3.96], "Ti91": [1.5, 6.31, 1.97], "Ti92": [8.02, 9.75, 6.44], "Ti93": [6.54, 4.63, 6.6], "Ti94": [3.15, 10.07, -0.01], "Ti95": [9.02, 6.75, 7.08], "Ti96": [10.62, 10.78, 0.53], "Ti97": [1.13, 3.84, 3.64], "Ti98": [7.22, 3.37, 0.14], "Ti99": [9.9, 5.3, 10.18], "Ti100": [4.94, 8.68, 2.54], "Ti101": [7.38, 0.04, 2.01], "Ti102": [5.18, 2.3, 7.91], "Ti103": [2.29, 7.95, 7.55], "Ti104": [6.54, 6.63, 0.21], "Ti105": [10.45, 1.89, 5.76], "Ti106": [2.18, 9.62, 3.31], "Ti107": [7.88, 9.18, 9.34], "Ti108": [8.73, 5.3, 2.02], "Co109": [5.08, 5.99, 1.67]}}, "gap_in_hse06_ev": 4.27, "gap_in_r2scan_ev": 3.01, "levels": [{"charges": "+4/+3", "above_valence_edge_in_hse06_ev": 1.89, "below_conduction_edge_in_hse06_ev": 2.39, "above_valence_edge_in_r2scan_ev": 0.38, "notes_on_hse06": ["Here a carrier lies mainly on the film's atoms beyond the defect's first neighbours at charge +4, in a trap that the film has anyway or that the defect made."]}, {"charges": "+3/+2", "above_valence_edge_in_hse06_ev": 1.43, "below_conduction_edge_in_hse06_ev": 2.84, "above_valence_edge_in_r2scan_ev": 0.99}, {"charges": "+2/+1", "above_valence_edge_in_hse06_ev": 3.51, "below_conduction_edge_in_hse06_ev": 0.77, "above_valence_edge_in_r2scan_ev": 2.34}, {"charges": "+1/0", "above_valence_edge_in_hse06_ev": 3.56, "below_conduction_edge_in_hse06_ev": 0.71, "above_valence_edge_in_r2scan_ev": 2.85, "notes_on_hse06": ["Here a carrier lies mainly on the film's atoms beyond the defect's first neighbours at charge 0, in a trap that the film has anyway or that the defect made."]}, {"charges": "+4/+2", "above_valence_edge_in_hse06_ev": 1.66, "below_conduction_edge_in_hse06_ev": 2.61, "above_valence_edge_in_r2scan_ev": 0.69, "notes_on_hse06": ["Here a carrier lies mainly on the film's atoms beyond the defect's first neighbours at charge +4, in a trap that the film has anyway or that the defect made."]}], "vertical_levels": [{"from_charge": "+3", "to_charge": "+2", "above_valence_edge_in_hse06_ev": 2.43, "below_conduction_edge_in_hse06_ev": 1.84}, {"from_charge": "+2", "to_charge": "+3", "above_valence_edge_in_hse06_ev": 0.23, "below_conduction_edge_in_hse06_ev": 4.04}, {"from_charge": "+1", "to_charge": "+2", "above_valence_edge_in_hse06_ev": 2.51, "below_conduction_edge_in_hse06_ev": 1.76}], "u_by_charge_in_hse06_ev": {"+2": 2.08}, "states_in_hse06": [{"charge": "+4", "unpaired_electrons": 3, "carriers": "some trapped elsewhere in the film", "lowest_of_the_charges_tried_at_fermi_levels": "below 1.66 eV", "formation_energy_in_r2scan_ev": -5.57, "correction_included_in_hse06_ev": 1.33, "bonds_of_the_added_Co": "O at 2.03, O at 2.07, O at 2.10, O at 2.10, O at 2.23, O at 2.31 Å", "new_bonds_between_anions": ["O43–O72 at 1.43 Å"], "atoms_with_most_spin": [{"atom": "Co109", "spin": 2.72}], "trapped_pairs": [{"what": "two holes, in a new bond", "mainly_on": [{"atom": "O43", "from_the_added_atom_angstrom": 5.8, "bonds": "O at 1.43, Ti at 1.93, Ti at 2.21 Å"}, {"atom": "O72", "from_the_added_atom_angstrom": 5.5, "bonds": "O at 1.43, Ti at 1.95, Ti at 2.21 Å"}]}], "other_minima": [{"uncorrected_energy_over_this_in_hse06_ev": 1.43, "unpaired_electrons": 3, "carriers": "on or beside the defect"}, {"uncorrected_energy_over_this_in_hse06_ev": 1.55, "unpaired_electrons": 1, "carriers": "on or beside the defect"}, {"uncorrected_energy_over_this_in_hse06_ev": 1.55, "unpaired_electrons": 5, "carriers": "on or beside the defect"}], "unpaired_electrons_tried_in_either_method": [1, 3, 5], "starts": {"HSE06": 4, "r²SCAN": 26}, "largest_force_ev_per_angstrom": 0.023, "relaxed_positions_of_atoms_that_moved_over_0.15_angstrom": {"O1": [7.82, 6.96, 1.67], "O2": [7.67, 8.39, 5.24], "O4": [2.57, 8.27, 9.77], "O5": [7.14, 0.22, 5.73], "O6": [9.51, 9.37, 10.41], "O7": [0.63, 2.2, 2.47], "O8": [8.35, 2.82, 4.69], "O10": [9.9, 0.94, 4.14], "O13": [8.17, 4.94, 10.56], "O14": [4.2, 8.23, 7.07], "O15": [4.32, 10.02, 9.35], "O20": [3.66, 3.3, 7.52], "O21": [2.49, 6.19, 8.37], "O22": [8.42, 9.47, 2.85], "O24": [3.73, 8.58, 4.21], "O25": [3.26, 6.46, 1.45], "O26": [7.21, 1.36, 3.08], "O27": [0.14, 3.48, 5.41], "O28": [7.89, 3.57, 1.68], "O31": [6.47, 2.69, 6.65], "O34": [7.04, 7.74, 9.54], "O35": [0.91, 5.58, 3.89], "O37": [6.28, 9.28, 7.5], "O38": [5.97, 7.3, 3.53], "O39": [5.91, 10.07, 2.78], "O40": [5.17, 2.47, 10.23], "O43": [7.78, 2.36, 9.32], "O44": [7.07, 10.44, 0.08], "O48": [0.59, 8.41, 7.46], "O51": [5.97, 5.15, 0.59], "O52": [4.58, 0.6, 0.96], "O54": [2.2, 7.11, 5.91], "O55": [1.73, -0.09, 0.59], "O57": [4.56, 3.87, 2.31], "O65": [3.33, 4.61, 10.04], "O67": [9.84, 3.9, 3.01], "O70": [5.96, 4.42, 4.89], "O72": [7.72, 1.87, -0.25], "Ti74": [9.54, 1.14, 8.78], "Ti76": [2.99, 6.8, -0.4], "Ti78": [0.63, 7.21, 4.77], "Ti81": [5.51, 11.37, 10.13], "Ti83": [3.95, 4.94, 8.22], "Ti84": [3.88, 7.06, 5.31], "Ti85": [10.06, 9.87, 3.86], "Ti89": [8.95, 2.15, 2.93], "Ti90": [4.38, 3.83, 4.09], "Ti92": [7.87, 9.77, 6.37], "Ti94": [3.28, 10.24, 0.16], "Ti96": [10.69, 10.91, 0.63], "Ti97": [1.04, 3.65, 3.58], "Ti98": [7.24, 3.75, -0.04], "Ti99": [10.08, 5.28, 10.14], "Ti100": [4.91, 8.68, 2.71], "Ti101": [7.5, -0.27, 2.19], "Ti103": [2.27, 8.01, 7.81], "Ti104": [6.58, 6.89, 0.15], "Ti107": [8.14, 9.23, 9.27], "Co109": [5.02, 5.92, 2.3]}}, {"charge": "+3", "unpaired_electrons": 4, "carriers": "on or beside the defect", "formation_energy_in_r2scan_ev": -5.19, "correction_included_in_hse06_ev": 0.96, "bonds_of_the_added_Co": "O at 1.84, O at 1.87, O at 1.92, O at 2.02, O at 2.07 Å", "atoms_with_most_spin": [{"atom": "Co109", "spin": 3.15}, {"atom": "O51", "spin": 0.23, "from_the_added_atom_angstrom": 1.9, "bonds": "Co at 1.87, Ti at 1.92, Ti at 2.21 Å"}, {"atom": "O25", "spin": 0.17, "from_the_added_atom_angstrom": 1.8, "bonds": "Co at 1.84, Ti at 1.91, Ti at 1.95 Å"}, {"atom": "O62", "spin": 0.16, "from_the_added_atom_angstrom": 1.9, "bonds": "Ti at 1.88, Co at 1.92, Ti at 2.12 Å"}], "other_minima": [{"uncorrected_energy_over_this_in_hse06_ev": 0.16, "unpaired_electrons": 4}, {"uncorrected_energy_over_this_in_hse06_ev": 0.21, "unpaired_electrons": 2}, {"uncorrected_energy_over_this_in_hse06_ev": 0.62, "unpaired_electrons": 0}, {"uncorrected_energy_over_this_in_hse06_ev": 0.71, "unpaired_electrons": 2}, {"uncorrected_energy_over_this_in_hse06_ev": 1.71, "unpaired_electrons": 4, "carriers": "some trapped elsewhere in the film"}, {"uncorrected_energy_over_this_in_hse06_ev": 1.71, "unpaired_electrons": 2, "carriers": "some trapped elsewhere in the film"}], "unpaired_electrons_tried_in_either_method": [0, 2, 4], "starts": {"HSE06": 8, "r²SCAN": 18}, "largest_force_ev_per_angstrom": 0.038, "relaxed_positions_of_atoms_that_moved_over_0.15_angstrom": {"O1": [7.86, 7.04, 1.8], "O2": [8.02, 8.13, 5.54], "O20": [3.57, 3.14, 7.46], "O29": [2.1, 2.18, 10.83], "O30": [8.29, 4.84, 6.38], "O34": [6.96, 7.65, 9.68], "O38": [6.09, 7.79, 3.85], "O48": [0.67, 8.29, 7.0], "O51": [5.99, 5.05, 0.77], "O52": [4.15, 0.67, 0.62], "O57": [4.37, 3.69, 2.1], "O58": [5.42, 7.51, 1.29], "O61": [9.55, 6.03, 8.49], "O62": [4.16, 5.75, 3.76], "O64": [4.63, 5.63, 6.46], "O69": [10.46, 3.7, 10.07], "O71": [6.91, 6.45, 7.27], "Ti76": [2.77, 6.68, -0.66], "Ti77": [0.81, 2.95, 0.8], "Ti87": [5.72, 7.47, 8.15], "Ti88": [3.89, 3.36, 0.29], "Ti90": [4.52, 3.67, 3.95], "Ti95": [8.85, 6.75, 7.02], "Ti104": [6.81, 6.72, 0.32], "Co109": [4.66, 5.73, 1.91]}}, {"charge": "+2", "unpaired_electrons": 3, "carriers": "on or beside the defect", "lowest_of_the_charges_tried_at_fermi_levels": "above 1.66 eV and below 3.51 eV", "formation_energy_in_r2scan_ev": -4.2, "correction_included_in_hse06_ev": 0.58, "bonds_of_the_added_Co": "O at 2.06, O at 2.12, O at 2.13, O at 2.16, O at 2.19, O at 2.19 Å", "atoms_with_most_spin": [{"atom": "Co109", "spin": 2.72}], "other_minima": [{"uncorrected_energy_over_this_in_hse06_ev": 0.72, "unpaired_electrons": 1}], "unpaired_electrons_tried_in_either_method": [1, 3], "starts": {"HSE06": 3, "r²SCAN": 14}, "largest_force_ev_per_angstrom": 0.044, "relaxed_positions_of_atoms_that_moved_over_0.15_angstrom": {"O1": [7.79, 6.95, 1.7], "O2": [7.65, 8.39, 5.25], "O12": [8.76, 8.43, 7.65], "O38": [5.94, 7.4, 3.54], "O48": [0.6, 8.37, 7.31], "O51": [5.95, 5.0, 0.61], "O57": [4.52, 3.8, 2.27], "Ti84": [4.0, 7.1, 5.18], "Co109": [5.01, 5.94, 2.26]}}, {"charge": "+1", "unpaired_electrons": 2, "carriers": "on or beside the defect", "lowest_of_the_charges_tried_at_fermi_levels": "above 3.51 eV and below 3.56 eV", "formation_energy_in_r2scan_ev": -1.86, "correction_included_in_hse06_ev": 0.26, "bonds_of_the_added_Co": "O at 1.98, O at 2.03, O at 2.04, O at 2.13, O at 2.15 Å", "atoms_with_most_spin": [{"atom": "Co109", "spin": 2.52}, {"atom": "Ti88", "spin": -0.59, "from_the_added_atom_angstrom": 2.7, "bonds": "O at 1.87, O at 1.88, O at 1.95, O at 1.95, O at 2.27 Å"}], "other_minima": [{"uncorrected_energy_over_this_in_hse06_ev": -0.01, "unpaired_electrons": 4, "carriers": "some trapped elsewhere in the film"}], "unpaired_electrons_tried_in_either_method": [0, 2, 4], "starts": {"HSE06": 4, "r²SCAN": 12}, "largest_force_ev_per_angstrom": 0.02, "relaxed_positions_of_atoms_that_moved_over_0.15_angstrom": {"O58": [5.41, 7.53, 1.21], "O62": [4.01, 5.71, 3.99], "Ti76": [2.75, 6.68, -0.6], "Co109": [4.72, 5.64, 1.98]}}, {"charge": "0", "unpaired_electrons": 1, "carriers": "some trapped elsewhere in the film", "lowest_of_the_charges_tried_at_fermi_levels": "above 3.56 eV", "formation_energy_in_r2scan_ev": 0.99, "correction_included_in_hse06_ev": 0.02, "bonds_of_the_added_Co": "O at 1.98, O at 2.04, O at 2.04, O at 2.13, O at 2.15 Å", "atoms_with_most_spin": [{"atom": "Co109", "spin": 2.52}, {"atom": "Ti89", "spin": -0.74, "from_the_added_atom_angstrom": 5.7, "bonds": "O at 2.02, O at 2.03, O at 2.04, O at 2.04, O at 2.10, O at 2.11, O at 2.17 Å"}, {"atom": "Ti88", "spin": -0.6, "from_the_added_atom_angstrom": 2.7, "bonds": "O at 1.87, O at 1.89, O at 1.95, O at 1.95, O at 2.27 Å"}], "other_minima": [{"uncorrected_energy_over_this_in_hse06_ev": 0.0, "unpaired_electrons": 3}], "unpaired_electrons_tried_in_either_method": [1, 3], "starts": {"HSE06": 4, "r²SCAN": 13}, "largest_force_ev_per_angstrom": 0.023, "relaxed_positions_of_atoms_that_moved_over_0.15_angstrom": {"O58": [5.4, 7.52, 1.21], "Ti90": [4.48, 3.73, 4.07], "Co109": [4.72, 5.63, 1.99]}}]}